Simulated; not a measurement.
{"formula": "Zn4B2O7", "space_group": "C2", "property": "Bader charges", "method": {"name": "r²SCAN, with Bader's analysis of the density", "program": "our DFT code", "known_error": "In our tests on over 100 crystals, our DFT code's and VASP's mean charges of an element differed by 0.01 e in the median, and by about 0.3 e at most, in perchlorates, where our DFT code's match a calculation with all the electrons."}, "notes": ["Sites are numbered by element in the order of the structure's list, and are given only where an element's atoms differ by 0.05 e or more.", "A Bader charge is not an oxidation state: in a salt it's usually smaller, and in an alloy it also counts how the atoms share the space.", "Our own script averages the atoms' charges, and gives any maximum of the density on a bond between two like atoms of a non-metal or metalloid to those atoms.", "The remaining notes are on the crystal's structure and ground state.", "The gap of an oxide of Zn, Cd, In or tetravalent Sn in r²SCAN is often half the real one."], "structure": {"cell": {"a": 14.137, "b": 8.194, "c": 9.791, "beta": 116.81}, "sites": [["Zn", "4c", 0.0831, 0, 0.339], ["Zn", "4c", 0.0826, 0.5404, 0.8575], ["Zn", "4c", 0.1043, 0.3144, 0.1672], ["Zn", "4c", 0.1268, 0.7191, 0.1604], ["Zn", "4c", 0.1328, 0.1922, 0.7035], ["Zn", "4c", 0.1443, 0.8378, 0.6699], ["B", "2a", 0, 0.0132, 0], ["B", "2b", 0, 0.6026, 0.5], ["B", "4c", 0.2381, 0.2656, 0.5046], ["B", "4c", 0.2382, 0.2805, 0.0033], ["O", "2a", 0, 0.1814, 0], ["O", "4c", 0.0544, 0.0069, 0.6705], ["O", "4c", 0.0583, 0.5293, 0.1793], ["O", "4c", 0.06, 0.9305, 0.1338], ["O", "4c", 0.07, 0.6076, 0.6373], ["O", "4c", 0.1552, 0.2115, 0.3722], ["O", "4c", 0.1575, 0.3386, 0.8689], ["O", "4c", 0.1756, 0.8433, 0.497], ["O", "4c", 0.1808, 0.6936, 0.0039], ["O", "4c", 0.2342, 0.3073, 0.1382], ["O", "4c", 0.2388, 0.2456, 0.6445]], "relaxed_in": "r²SCAN", "starting_structure": "a calculated one from the Alexandria database"}, "values": {"mean_charges_e": {"Zn": 1.34, "B": 2.41, "O": -1.45}, "charges_of_unlike_sites_e": {"Zn1": 1.36, "Zn2": 1.35, "Zn3": 1.35, "Zn4": 1.34, "Zn5": 1.29, "Zn6": 1.34, "B1": 2.42, "B2": 2.35, "B3": 2.42, "B4": 2.42, "O1": -1.48, "O2": -1.26, "O3": -1.27, "O4": -1.49, "O5": -1.55, "O6": -1.51, "O7": -1.48, "O8": -1.48, "O9": -1.5, "O10": -1.49, "O11": -1.48}, "mean_basin_volumes_Å3": {"Zn": 11.5, "B": 1.9, "O": 16.5}}, "ground_state": {"method": "r²SCAN", "program": "our DFT code", "energy_above_hull_meV_per_atom": 120, "magnetic_order": "none"}, "run_times": {"this_property": ["Our DFT code, r²SCAN single point with Bader charges (39 atoms, 80 k-points): 29 s on 16 vCPUs (AMD EPYC)."]}}